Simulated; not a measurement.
{"formula": "Ca3Al2N4", "space_group": "C2/c", "property": "Bader charges", "method": {"name": "r²SCAN, with Bader's analysis of the density", "program": "our DFT code", "known_error": "In our tests on over 100 crystals, our DFT code's and VASP's mean charges of an element differed by 0.01 e in the median, and by about 0.3 e at most, in perchlorates, where our DFT code's match a calculation with all the electrons."}, "notes": ["A Bader charge is not an oxidation state: in a salt it's usually smaller, and in an alloy it also counts how the atoms share the space.", "Our own script averages the atoms' charges, and gives any maximum of the density on a bond between two like atoms of a non-metal or metalloid to those atoms.", "The remaining notes are on the crystal's structure and ground state.", "The gap in r²SCAN is typically 20 to 30% too narrow, by our tests."], "values": {"mean_charges_e": {"Ca": 1.45, "Al": 2.43, "N": -2.3}, "mean_basin_volumes_Å3": {"Ca": 12.1, "Al": 3.9, "N": 18.7}}, "structure": {"cell": {"a": 10.553, "b": 8.231, "c": 5.494, "beta": 92.14}, "sites": [["Ca", "4e", 0, 0.1012, 0.25], ["Ca", "8f", 0.1156, 0.3619, 0.5458], ["Al", "8f", 0.2048, 0.1187, 0.912], ["N", "8f", 0.1221, 0.319, 0.0194], ["N", "8f", 0.1632, 0.0734, 0.5816]], "relaxed_in": "r²SCAN", "starting_structure": "a measured one from the Crystallography Open Database"}, "ground_state": {"method": "r²SCAN", "program": "our DFT code", "energy_above_hull_meV_per_atom": 0, "magnetic_order": "none"}, "run_times": {"this_property": ["Our DFT code, r²SCAN single point with Bader charges (18 atoms, 180 k-points): 7 s on 16 vCPUs (AMD EPYC)."]}}